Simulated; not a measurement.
{"material": "amorphous Ge₃₆As₂₀Se₄₄", "nominal_atomic_percent": {"As": 20.0, "Ge": 36.0, "Se": 44.0}, "how_its_cells_were_made": "A learned potential (a NEP) cooled 6 melts of about 100 atoms (starting temperature 1200 K) at 0.7 K/ps, under 0.3 GPa, and another, PET-MAD, annealed them. VASP, in r²SCAN+rVV10 without spin, then relaxed each glass's atoms and volume at 0 K. The melts were cooled under a load, which was chosen to bring six trial glasses near their measured densities. So fast a quench leaves more disorder than a real glass has, and the composition may really crystallise or unmix.", "cell": "Number 4 of 6. One cell's values scatter about the glass's.", "atoms_in_the_cell": {"As": 20, "Ge": 36, "Se": 44}, "structure": {"method": "A learned potential's quench, last relaxed in r²SCAN+rVV10 by our DFT code.", "cubic_cell_side_angstrom": 13.826, "positions_angstrom": {"As": [[9.47, 2.98, 13.15], [1.16, 9.64, 3.95], [1.6, 4.76, 12.77], [1.58, 8.97, 1.56], [2.88, 2.19, 5.1], [13.75, 6.55, 13.17], [6.75, 10.02, 5.61], [12.55, 4.17, 1.13], [12.03, 8.45, 4.98], [4.96, 7.51, 0.42], [10.42, 5.12, 12.4], [5.68, 7.05, 6.38], [0.38, 6.86, 1.81], [4.6, 11.13, 6.13], [9.17, 11.75, 10.83], [4.78, 7.47, 2.84], [4.66, 10.93, 2.07], [9.68, 7.92, 5.47], [11.54, 2.01, 0.4], [0.94, 3.07, 0.66]], "Ge": [[7.16, 12.15, 0.58], [6.22, 9.44, 3.29], [0.09, 13.17, 12.52], [12.01, 7.76, 2.57], [0.06, 11.03, 9.72], [3.59, 1.07, 8.5], [1.5, 0.97, 6.94], [11.68, 0.25, 4.0], [3.71, 5.39, 0.06], [11.91, 8.02, 9.18], [11.71, 12.77, 7.14], [13.59, 10.33, 0.53], [9.82, 7.56, 7.88], [5.28, 2.19, 0.83], [10.08, 5.65, 4.67], [12.25, 3.38, 3.45], [9.12, 5.2, 8.19], [13.54, 9.8, 11.87], [3.27, 7.57, 6.68], [2.15, 4.41, 7.65], [9.76, 1.58, 11.15], [4.33, 13.39, 2.5], [9.17, 11.31, 3.23], [5.71, 5.23, 3.18], [7.28, 13.31, 10.71], [11.14, 10.72, 4.8], [10.78, 4.64, 9.94], [2.57, 12.98, 11.62], [3.28, 10.87, 4.08], [8.91, 1.58, 5.36], [6.24, 4.72, 5.58], [8.66, 4.1, 5.96], [6.74, 5.85, 13.65], [5.57, 10.43, 11.16], [6.38, 7.31, 8.85], [4.95, 2.7, 6.27]], "Se": [[10.22, 6.17, 2.31], [13.57, 1.89, 12.66], [0.53, 2.84, 8.2], [12.81, 5.82, 9.42], [3.76, 4.1, 2.16], [7.44, 4.53, 1.71], [13.59, 9.33, 8.09], [7.78, 10.48, 12.44], [4.99, 8.16, 10.65], [4.22, 3.5, 8.48], [6.1, 1.05, 2.94], [12.41, 12.94, 9.38], [10.04, 2.4, 3.19], [11.41, 9.63, 1.19], [7.45, 12.17, 4.66], [1.64, 7.48, 4.91], [1.38, 8.07, 11.96], [8.66, 6.78, 12.6], [3.46, 9.69, 7.65], [10.4, 13.31, 12.19], [11.22, 1.21, 6.42], [0.2, 12.58, 1.05], [6.8, 0.25, 12.89], [13.74, 1.57, 3.67], [7.14, 5.17, 9.51], [3.32, 0.6, 0.63], [11.59, 2.41, 9.89], [9.44, 12.79, 1.44], [8.03, 1.38, 9.52], [5.3, 4.53, 12.28], [3.83, 1.07, 10.89], [8.14, 8.9, 8.88], [2.38, 4.5, 5.3], [5.82, 11.95, 9.37], [10.06, 11.13, 6.94], [12.3, 4.9, 5.26], [8.31, 9.29, 2.22], [2.21, 6.57, 8.57], [13.14, 12.09, 5.33], [2.52, 13.12, 4.05], [5.76, 0.66, 7.2], [2.18, 12.0, 9.42], [3.89, 11.14, 12.66], [11.37, 8.9, 11.35]]}}, "density": {"method": "The volume that VASP's r²SCAN+rVV10 gave after the learned potential's quench.", "known_error": "It was about 4% under the measured density in 32 chalcogenide glasses and films.", "g_per_cm3": 4.77}, "thermal_conductivity": {"method": "Calculated by the harmonic theory of Allen and Feldman, in r²SCAN+rVV10 without spin, by our plane-wave PAW DFT code. That relaxed the cell's atoms again at its volume, to 0.003 eV/Å, and found its force constants by perturbation theory, at 300 eV and Γ. They were interpolated to 4×4×4 wavevectors, with the long-ranged forces of the Born charges. A mode's diffusivity sums its couplings to the others by the heat flux, and we gave that sum's delta function a Gaussian's standard deviation of 0.45 meV, which is four spacings of the lower half of the modes. The modes have Bose–Einstein statistics, and the structure is frozen at every temperature. Anharmonicity, the long free paths of sound waves, any electrons' heat and a film's interfaces are left out.", "known_error": "It usually reads low, and it failed its check on changes. For about 35 chalcogenide glasses and films at room temperature, it gave a median of about 0.75 of the measured value, and 0.6 to 1.15 for eight in ten. Most bulk selenides read about 0.7, as did Ge₂Sb₂Te₅, the best-measured film, while one laboratory's films and two Te-rich glasses mostly read high. It followed the changes among bulk Ge–Ga–Se glasses, but among like tellurides it did worse than assuming none. Other temperatures are unchecked, and many such glasses soften or crystallise below 600 K.", "at_300_k_w_per_m_k": 0.187, "along_x_y_and_z_at_300_k_w_per_m_k": [0.168, 0.214, 0.178], "by_temperature_w_per_m_k": {"100 K": 0.165, "150 K": 0.177, "200 K": 0.182, "250 K": 0.185, "300 K": 0.187, "400 K": 0.188, "500 K": 0.189, "600 K": 0.19}}, "dielectric_response": {"method": "Perturbation theory in r²SCAN+rVV10 by our DFT code, on one shifted k-point, with the ions' part from the harmonic modes at Γ. One soft mode can dominate that part in a cell.", "known_error": "These weren't checked against measurements, and defect levels in a quenched cell's gap can inflate them. In 99 chalcogenide cells the electronic constant was a median 6% above that of a method in VASP, and the static one 9%. In this cell, the program warned that the k-points may be too few for this response.", "electronic_dielectric_constant": 9.87, "static_dielectric_constant": 13.5, "mean_born_charges_e": {"As": 0.02, "Ge": 1.89, "Se": -1.56}}, "run_times": ["r²SCAN+rVV10 relaxation, perturbation theory with a field and Allen–Feldman sums in our DFT code (100 atoms): 916 s on 16 vCPUs (AMD EPYC)."]}